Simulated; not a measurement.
{"formula": "LaSc3S6", "space_group": "P2_1/m", "property": "electric field gradients and quadrupole couplings", "method": {"name": "r²SCAN", "program": "dft", "known_error": "In our tests on 74 crystals, 83 quadrupole couplings of various elements lay typically 10% from the measured ones, and within 25% four times in five, though small ones can be far off."}, "notes": ["The gradients are for atoms at rest. Vzz is the tensor's principal value of largest size. A coupling is the size of eQVzz/h, for the isotope's tabulated quadrupole moment Q (Stone, IAEA, INDC(NDS)-0833, 2021). A site's number counts its element's sites in the structure's order."], "caution": "Some of these results are doubtful; see the notes after them.", "values": {"sites": {"La": {"Vzz_1e21_V_per_m2": -4.02, "asymmetry": 0.03, "isotope": "139La", "quadrupole_coupling_size_MHz": 20.0, "highest_NQR_line_MHz": 4.29}, "Sc1": {"Vzz_1e21_V_per_m2": 0.9, "asymmetry": 0.34, "Vzz_axis": "at 59° to its shortest bond (to S)", "isotope": "45Sc", "quadrupole_coupling_size_MHz": 4.76, "highest_NQR_line_MHz": 1.01}, "Sc2": {"Vzz_1e21_V_per_m2": 1.12, "asymmetry": 0.24, "Vzz_axis": "at 57° to its shortest bond (to S)", "isotope": "45Sc", "quadrupole_coupling_size_MHz": 5.97, "highest_NQR_line_MHz": 1.27}, "Sc3": {"Vzz_1e21_V_per_m2": -1.42, "asymmetry": 0.73, "Vzz_axis": "at 50° to its shortest bond (to S)", "isotope": "45Sc", "quadrupole_coupling_size_MHz": 7.56, "highest_NQR_line_MHz": 1.53}, "S1": {"Vzz_1e21_V_per_m2": -3.52, "asymmetry": 0.05, "isotope": "33S", "quadrupole_coupling_size_MHz": 5.91, "highest_NQR_line_MHz": 2.95}, "S2": {"Vzz_1e21_V_per_m2": -0.94, "asymmetry": 0.51, "isotope": "33S", "quadrupole_coupling_size_MHz": 1.57, "highest_NQR_line_MHz": 0.819}, "S3": {"Vzz_1e21_V_per_m2": -0.47, "asymmetry": 0.97, "isotope": "33S", "quadrupole_coupling_size_MHz": 0.797, "highest_NQR_line_MHz": 0.456}, "S4": {"Vzz_1e21_V_per_m2": -1.48, "asymmetry": 0.56, "isotope": "33S", "quadrupole_coupling_size_MHz": 2.49, "highest_NQR_line_MHz": 1.31}, "S5": {"Vzz_1e21_V_per_m2": 1.39, "asymmetry": 0.54, "isotope": "33S", "quadrupole_coupling_size_MHz": 2.33, "highest_NQR_line_MHz": 1.22}, "S6": {"Vzz_1e21_V_per_m2": -2.41, "asymmetry": 0.16, "isotope": "33S", "quadrupole_coupling_size_MHz": 4.04, "highest_NQR_line_MHz": 2.03}}}, "structure": {"cell": {"a": 10.72, "b": 3.838, "c": 10.926, "beta": 109.42}, "sites": [["La", "2e", 0.0553, 0.25, 0.2008], ["Sc", "2e", 0.1612, 0.25, 0.5912], ["Sc", "2e", 0.4513, 0.25, 0.3364], ["Sc", "2e", 0.6766, 0.25, 0.9986], ["S", "2e", 0.1286, 0.25, 0.9649], ["S", "2e", 0.3892, 0.25, 0.5536], ["S", "2e", 0.477, 0.25, 0.1117], ["S", "2e", 0.7189, 0.25, 0.7654], ["S", "2e", 0.7952, 0.25, 0.252], ["S", "2e", 0.9189, 0.25, 0.5847]], "relaxed_in": "r²SCAN", "starting_structure": "a calculated one from the Alexandria database"}, "ground_state": {"method": "r²SCAN", "program": "dft", "energy_above_hull_meV_per_atom": 32, "magnetic_order": "none"}, "notes_on_the_results": {"notes": ["Where the asymmetry is near 1, Vzz's sign and axis say little.", "The remaining notes are on the crystal's structure and ground state.", "At its size, the gap in r²SCAN is typically 20 to 40% too narrow, by our tests, and can be under half the real one."]}, "run_times": {"this_property": ["r²SCAN single point with electric field gradients (20 atoms, 90 k-points): 9 s on 16 vCPUs (AMD EPYC)."]}}